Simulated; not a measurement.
{"formula": "Sr2Ca(BO3)2", "space_group": "R-3m", "property": "point defect", "of": {"defect": "interstitial O"}, "method": {"name": "r²SCAN supercell at one k-point, searched from several starting structures in PBEsol, corrected for its size, and set against HSE06's band edges", "program": "VASP 6.6.1, with our DFT code for the band edges and the permittivity, and pydefect 0.10.1 for the correction"}, "notes": ["Charges from 0 to −2 were calculated, in a supercell of 66 atoms whose images lie 10.0 Å apart. There, at one mean-value k-point, away from Γ, VASP relaxed seven defect structures with PBEsol, and then, with r²SCAN, the best at each charge that the defect held. A relaxation stops, often at its first step in the second functional, once it is predicted to gain under 4 meV more in the first or 8 meV in the second, and that gain is counted. One that runs out of steps may have up to 50 meV left. The size correction (after Kumagai and Oba) uses a static permittivity of 8.8 to 12.8 by axis.", "Only its likeliest places were calculated, so a lower one may have been missed.", "The remaining notes are on the crystal's structure and ground state.", "The gap in r²SCAN is typically 20 to 30% too narrow, by our tests."], "caution": "Some of these results are doubtful; see the notes after them.", "values": {"stable_charges": null, "transition_levels": null, "formation_energy_with_fermi_level_at_valence_band_top_eV": null, "formation_energy_with_fermi_level_in_mid_gap_eV": null}, "structure": {"cell": {"a": 5.293, "c": 17.506}, "sites": [["Sr", "6c", 0, 0, 0.2103], ["Ca", "3a", 0, 0, 0], ["B", "6c", 0, 0, 0.4224], ["O", "18h", 0.1504, 0.8496, 0.5773]], "relaxed_in": "r²SCAN", "starting_structure": "a calculated one from the Open Quantum Materials Database"}, "ground_state": {"method": "r²SCAN", "program": "our DFT code", "energy_above_hull_meV_per_atom": 30, "magnetic_order": "none"}, "notes_on_the_results": {"notes": ["The band edges are HSE06's, by our DFT code, 5.2 eV apart. Aligned by the mean electrostatic potential, HSE06's valence-band top lies 0.80 eV below r²SCAN's, and its conduction-band bottom 0.25 eV above r²SCAN's, whose gap is 4.17 eV with the supercell's settings. Unless it is said below, a deep level stays put while those edges move, so its depth changes by that edge's shift.", "The defect's levels aren't settled, since at a charge of 0 and −2 the whole cell rearranged. Started from the same rearrangement, the perfect supercell falls by 1.16 eV in PBEsol, so at the search's rough settings the crystal itself isn't stable.", "These further numbers aren't settled. States at a charge of 0 and −2 aren't counted, since the whole cell rearranged. If they are counted, then by r²SCAN's own states, at 0 and −2, (0/−2) lies 1.71 eV above the valence-band top. A rearranged cell's energy may include the 1.16 eV that the perfect supercell gains too. The formation energy in mid-gap is then −1.02 eV, under the conditions of growth that favour the defect most.", "The remaining notes are on the crystal's structure and ground state.", "Another structure of this formula, one from OQMD in space group C2/m, lies 27 meV per atom below the crystal."], "on_the_method": {"known_error": "This sort of defect wasn't checked systematically, but donors' levels deeper than 0.1 eV were 0.4 eV from measured ones on average, and anion vacancies' 0.6 eV; formation energies were 0.5 eV off for Schottky and Frenkel pairs, nearly all in halides, and a like calculation of neutral oxygen vacancies was 0.8 eV off."}}, "run_times": {"this_property": ["Our DFT code, r²SCAN single point (11 atoms, 108 k-points): 6 s on 4 vCPUs (AMD EPYC).", "Our DFT code, HSE06 single point with band energies (11 atoms, 50 k-points, bands at 1 k-point): 22 s on 16 vCPUs (AMD EPYC).", "Our DFT code, r²SCAN single point with band energies (11 atoms, 196 k-points, bands at 4 k-points): 11 s on 4 vCPUs (AMD EPYC).", "Our DFT code, r²SCAN DFPT Γ-point phonons, permittivity and Born charges with their ground state (11 atoms, 108 k-points, further k-points of its own for the field's response): 19 s on 16 vCPUs (AMD EPYC).", "pydefect, finite-size charge corrections, 3 runs: 3 s each on 4 vCPUs (AMD EPYC), summing to 9 s.", "Its runs, timed or not, include those on the perfect crystal, and any on an element, but not those behind its hull of competing phases."]}}